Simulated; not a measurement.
{"formula": "Ca2AgGe2", "space_group": "C2/m", "property": "optical response and colour of a metal", "method": {"name": "r²SCAN", "program": "dft", "known_error": "In our tests on 21 metals, its reflectance near 633 nm missed the measured one by 4 percentage points in the median, but by 19 to 28 in copper, TiN and AuAl₂, and in an earlier test by 38 in VN."}, "notes": ["The spectrum is that of independent particles, without local fields or spin–orbit coupling. The free electrons' damping isn't calculated, but taken as 0.1 eV. The transitions between bands are smeared by 0.1 eV, and their lifetimes, which would smooth peaks and dips, are left out.", "A reflectance is a flat surface's at normal incidence, and the colour is that of its mirror reflection in daylight. They and ε are means over polarisations. The film is free-standing and has that mean ε, and the sunlight is AM1.5G. The sphere is far smaller than the wavelength, and a value for a range is a mean over photon energy.", "r²SCAN puts the filled d bands of Ag too high, so any transitions from them begin too low, in a true metal by some tenths of an eV.", "The lowest plasmon is taken as the first energy at which ε₁ rises through zero with an ε₂ under 2, or under 5 if that zero is sharp. The strongest peak of energy loss can lie far higher. Over 8 eV ε₁ often grazes zero, so the plasmon can be many eV wide, and another zero could have counted. Its energy hasn't been tested against measurement."], "structure": {"cell": {"a": 10.843, "b": 4.482, "c": 10.698, "beta": 118.26}, "sites": [["Ca", "4i", 0.016, 0, 0.3299], ["Ca", "4i", 0.1864, 0, 0.1055], ["Ag", "4i", 0.2727, 0, 0.6515], ["Ge", "4i", 0.3699, 0, 0.437], ["Ge", "4i", 0.4803, 0, 0.1091]], "relaxed_in": "r²SCAN", "starting_structure": "a calculated one from the Alexandria database"}, "values": {"unscreened_plasma_energy_of_free_electrons_eV": 3.17, "least_unscreened_plasma_energy_over_polarisations_eV": 2.21, "polarisation_of_plasmon_and_onset": "in the direction in which the crystal conducts best", "lowest_plasmon_eV": 13.09, "interband_onset_eV": null, "reflectance_percent": {"450 nm": 48, "550 nm": 45, "633 nm": 40, "650 nm": 40}, "permittivity_at_633_nm": {"ε1": 9.4, "ε2": 12}, "interband_ε2": {"0.5 eV": 10, "0.75 eV": 9.4, "1 eV": 7.7, "1.25 eV": 9.7, "1.5 eV": 12, "2 eV": 12, "3 eV": 15, "5 eV": 5.8}, "colour_CIELAB": {"L*": 72, "a*": -2, "b*": -4, "C*": 5}, "sunlight_absorbed_by_an_opaque_piece_percent": 56, "daylight_through_a_10_nm_film_percent": 28, "width_of_hyperbolic_range_eV": 0.11, "absorption_of_a_small_sphere_in_water_um2_per_um3": {"400 to 700 nm": 12, "700 to 1350 nm": 6.7}, "mean_interband_ε2_from_800_to_2500_nm": 9.6}, "ground_state": {"method": "r²SCAN", "program": "dft", "energy_above_hull_meV_per_atom": 9, "magnetic_order": "none"}, "notes_on_the_results": {"notes": ["The free electrons' plasma energy is 3.17 eV (3.9 along b, 3.2 at 10° from a and 2.2 nearly perpendicular to the ab plane). The plasmon is given for light polarised in the direction in which the crystal conducts best. That polarisation's ε₁ first rises through zero at 1.06 eV, but with an ε₂ of 7.7 that is too damped to count as a plasmon. The lowest zero that is sharp, or has little loss, is the plasmon at 13.09 eV.", "Up to 8 eV, the mean ε₂ of the transitions between bands has a local peak of 17 at 2.5 eV. For light polarised in the direction in which the crystal conducts best, the ε₂ of the transitions between bands is already over 1 at 0.3 eV, the lowest energy that is looked at, so no onset is given. A clear window, in which it stays under 1 just above the plasmon, is looked for only where the plasmon lies under 5 eV.", "At 633 nm, by axis, ε is 6.8 + 17i nearly perpendicular to the bc plane, 8.5 + 6.5i along b and 13 + 14i at 9° from c. Depending on the polarisation, the reflectance runs from 31 to 46%, a contrast of 15 points.", "Between 0.5 and 5 eV, a small sphere of it in water absorbs with its most prominent peak at 0.95 eV, where its cross-section for each volume is 7.9 μm² per μm³ and ε is −2.8 + 7.2i for the polarisation that absorbs most. By 5 eV that cross-section has risen further, to 79. The sphere's plasmon needs ε₁ near −3.5 and a small ε₂.", "From 0.74 eV to 0.85 eV the crystal is hyperbolic: ε₁ is negative for one polarisation and positive for another, and in both larger in size than ε₂. The loss matters least at 0.80 eV, where ε is −10 + 7.2i along b and 10 + 7.3i at 4° from c. Its lower end is set by the positive ε₁, and just beyond it ε is 8.6 + 8.8i along c. Its upper end is set by the negative ε₁, and just beyond it ε is −6.7 + 7.0i along b."]}, "run_times": {"this_property": ["r²SCAN single point with independent-particle optics (10 atoms, 288 k-points, 85 empty bands, k·p interpolation between the k-points): 14 min on 16 vCPUs (AMD EPYC)."]}}